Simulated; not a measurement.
{"formula": "Ag2CdIn2", "space_group": "C2/m", "property": "electric field gradients and quadrupole couplings", "method": {"name": "r²SCAN", "program": "dft", "known_error": "In our tests on 74 crystals, 83 quadrupole couplings of various elements lay typically 10% from the measured ones, and within 25% four times in five, though small ones can be far off."}, "notes": ["The gradients are for atoms at rest. Vzz is the tensor's principal value of largest size. A coupling is the size of eQVzz/h, for the isotope's tabulated quadrupole moment Q (Stone, IAEA, INDC(NDS)-0833, 2021).", "Spin–orbit coupling is left out, which can move the gradients at and beside In. In our tests it moved some heavy elements' by next to nothing, and Bi's in Bi₂Se₃ by over half."], "caution": "Some of these results are doubtful; see the notes after them.", "values": {"sites": {"Ag": {"Vzz_1e21_V_per_m2": -1.26, "asymmetry": 0.26}, "Cd": {"Vzz_1e21_V_per_m2": 12.9, "asymmetry": 0.01}, "In": {"Vzz_1e21_V_per_m2": -10.2, "asymmetry": 0.02, "Vzz_axis": "along c (towards a neighbouring Ag)", "isotope": "115In", "quadrupole_coupling_size_MHz": 190, "highest_NQR_line_MHz": 31.7}}}, "structure": {"cell": {"a": 8.208, "b": 4.771, "c": 5.605, "beta": 89.66}, "sites": [["Ag", "4i", 0.3339, 0, 0.1413], ["Cd", "2a", 0, 0, 0], ["In", "4i", 0.3325, 0, 0.6382]], "relaxed_in": "r²SCAN", "starting_structure": "a calculated one from the Alexandria database"}, "ground_state": {"method": "r²SCAN", "program": "dft", "energy_above_hull_meV_per_atom": 15, "magnetic_order": "none"}, "notes_on_the_results": {"notes": ["By Löwdin's projections, In's p orbital along the axis of Vzz holds 0.96 electrons, and the two across it 0.77 each on average. These counts move charge from anions to cations, so they compare only between sites with like neighbours, and to about 0.03 electron. In our tests an imbalance of under 0.2 electron followed the gradient poorly.", "At Ag and Cd, a coarser mesh of k-points may change the gradient by up to a quarter, or by 0.04 × 10²¹ V/m² where it is small.", "The remaining notes are on the crystal's structure and ground state.", "The crystal's structure is within 0.1 Å of space group P-3m1."]}, "run_times": {"this_property": ["r²SCAN single point with electric field gradients, 2 runs (5 atoms): 14 s (1,764 k-points) and 22 s (3,600 k-points) on 16 vCPUs (Intel Xeon).", "r²SCAN single point (5 atoms, 847 k-points): 43 s on 4 vCPUs (Intel Xeon).", "Together these used 12 vCPU-minutes."]}}